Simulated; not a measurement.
{"material": "amorphous In₅₀Sn₅₀ oxide", "nominal_atomic_percent": {"In": 18.18, "O": 63.64, "Sn": 18.18}, "how_its_cells_were_made": "The learned potential PET-MAD-S 1.6 cooled 6 melts of about 99 atoms (starting temperature 3500 to 3900 K) at 76 to 690 K/ps, with its pressure corrected to DFT's, to 45% of their starting temperature, and then to 300 K in a few ps. VASP, in r²SCAN+rVV10 without spin, then relaxed each glass's atoms and volume at 0 K. Springs kept the hot anions from pairing. So fast a quench leaves more disorder than a real glass has, and the composition may really crystallise or unmix.", "cell": "Number 3 of 6. One cell's values scatter about the glass's.", "atoms_in_the_cell": {"In": 18, "O": 63, "Sn": 18}, "structure": {"method": "A learned potential's quench, last relaxed in r²SCAN+rVV10 by our DFT code.", "cubic_cell_side_angstrom": 10.89, "positions_angstrom": {"In": [[1.98, 3.52, 4.49], [10.46, 1.81, 6.87], [8.28, 6.91, 5.09], [9.07, 1.48, 9.79], [3.71, 7.27, 9.58], [2.19, 0.1, 4.69], [8.79, 4.63, 9.87], [3.48, 2.1, 2.0], [2.45, 5.07, 1.51], [5.24, 4.67, 4.4], [0.83, 10.71, 10.0], [5.59, 10.83, 4.11], [8.37, 10.84, 1.62], [8.8, 7.29, 1.08], [7.2, 10.32, 7.01], [7.17, 2.65, 7.16], [0.12, 2.41, 1.85], [5.77, 1.85, 10.1]], "O": [[10.88, 8.99, 9.13], [8.65, 0.86, 7.77], [2.33, 3.35, 8.38], [10.09, 0.65, 0.6], [9.17, 6.53, 7.1], [9.53, 5.68, 2.11], [3.49, 8.96, 2.12], [4.39, 5.38, 8.83], [7.06, 5.86, 3.76], [2.95, 10.81, 9.49], [2.98, 8.59, 8.02], [8.68, 9.16, 5.98], [1.89, 2.89, 0.65], [0.66, 3.42, 6.09], [3.71, 3.77, 5.61], [7.9, 9.05, 0.72], [6.02, 4.49, 6.67], [8.79, 2.74, 5.82], [2.23, 8.16, 10.7], [6.72, 3.29, 3.79], [6.98, 5.57, 9.32], [5.21, 2.25, 8.06], [5.28, 9.75, 6.15], [2.96, 8.79, 5.15], [4.46, 6.56, 3.67], [3.67, 3.97, 2.9], [0.95, 9.7, 3.53], [6.64, 6.72, 1.15], [0.98, 6.55, 8.02], [0.87, 4.35, 2.9], [7.51, 4.24, 0.8], [3.85, 0.71, 3.56], [7.63, 2.91, 9.24], [9.65, 5.25, 4.88], [5.61, 7.86, 8.92], [5.68, 10.62, 8.7], [1.63, 6.81, 2.55], [4.14, 6.24, 0.68], [6.88, 0.84, 2.76], [8.04, 9.05, 8.53], [6.76, 0.99, 5.6], [2.98, 0.73, 6.52], [9.74, 7.84, 3.79], [4.03, 6.62, 6.5], [1.24, 6.04, 5.36], [5.16, 8.93, 0.28], [9.16, 0.04, 3.63], [4.84, 3.47, 0.12], [0.24, 0.32, 5.64], [5.9, 8.8, 3.58], [10.15, 3.29, 10.86], [0.24, 1.53, 8.96], [1.57, 1.81, 3.3], [7.32, 0.45, 10.6], [10.3, 4.12, 8.37], [6.55, 7.33, 6.14], [1.72, 10.56, 1.0], [0.3, 8.56, 6.27], [9.5, 6.59, 10.06], [4.61, 0.91, 0.74], [1.39, 5.4, 10.56], [10.75, 8.18, 0.9], [9.19, 2.78, 2.82]], "Sn": [[5.94, 6.26, 7.71], [2.09, 7.55, 6.51], [10.73, 5.18, 6.69], [4.82, 7.95, 5.16], [5.84, 5.14, 0.05], [4.02, 3.75, 7.57], [9.7, 8.37, 7.64], [6.72, 9.35, 9.98], [3.6, 10.17, 0.41], [0.53, 7.18, 10.06], [8.08, 1.75, 4.19], [0.97, 3.49, 9.75], [0.05, 6.09, 3.57], [8.04, 4.45, 2.72], [3.89, 10.39, 7.69], [5.09, 7.64, 2.05], [10.25, 9.64, 4.72], [1.49, 8.7, 1.93]]}}, "density": {"method": "The volume that VASP's r²SCAN+rVV10 gave after the learned potential's quench.", "known_error": "It was 4% from the measured density (root mean square) in 45 oxide glasses and dense films.", "g_per_cm3": 6.7}, "thermal_conductivity": {"method": "Calculated by the harmonic theory of Allen and Feldman, in r²SCAN+rVV10 without spin, by our plane-wave PAW DFT code. That relaxed the cell's atoms again at its volume, to 0.003 eV/Å, and found its force constants by perturbation theory, at 500 eV and Γ. They were interpolated to 4×4×4 wavevectors, with the long-ranged forces of the Born charges. A mode's diffusivity sums its couplings to the others by the heat flux, and we gave that sum's delta function a Gaussian's standard deviation of 1.1 meV, which is four spacings of the lower half of the modes. The modes have Bose–Einstein statistics, and the structure is frozen at every temperature. Anharmonicity, the long free paths of sound waves, any electrons' heat and a film's interfaces are left out.", "known_error": "It usually reads low, and it failed its check on films. For about 55 bulk oxide glasses at room temperature, it gave a median 0.8 of the measured value, and 0.65 to 1.1 for eight in ten. About a quarter of those were measured as diffusivities, which we multiplied by our own heat capacities. For 19 oxide and nitride films the median was 0.8 too, but that range was 0.5 to 1.6, and it predicted the changes between one laboratory's films no better than assuming none. In–Zn and In–Ga–Zn oxides read 0.45 to 0.75, and no oxide of Hf or Zr could be checked. Other temperatures are nearly unchecked, and the cold values can be much lower still, as Si₃N₄'s was at 100 K.", "cautions": ["Some of these results are doubtful; see the notes after them."], "at_300_k_w_per_m_k": 0.756, "along_x_y_and_z_at_300_k_w_per_m_k": [0.792, 0.691, 0.783], "by_temperature_w_per_m_k": {"100 K": 0.417, "150 K": 0.55, "200 K": 0.644, "250 K": 0.71, "300 K": 0.756, "400 K": 0.812, "500 K": 0.842, "600 K": 0.86}, "notes_on_the_results": {"cautions": ["In this cell, the Bragg reflections are near or over our limit for a glass, so there may be some crystalline order."]}}, "dielectric_response": {"method": "Perturbation theory in r²SCAN+rVV10 by our DFT code, on a shifted 2×2×2 mesh, with the ions' part from the harmonic modes at Γ. One soft mode can dominate that part in a cell.", "known_error": "These weren't themselves checked against measurements. In 356 oxide cells both constants were a median 2% above those of a method in VASP, whose static constant erred by about 25% against measured oxides. That one was 1.6 to 1.8 times too high for five of nine films with much La or Zr, and only 0.4 to 0.6 of the four highest measured constants, those of Nb₂O₅, SrTa₂O₆, LaLuO₃ and a bismuth borate.", "electronic_dielectric_constant": 4.32, "static_dielectric_constant": 15.0, "mean_born_charges_e": {"In": 3.34, "O": -2.1, "Sn": 4.01}}, "notes_on_the_results": {"remarks": ["2 of the 6 melts showed Bragg peaks at first, and ended amorphous only when cooled again, faster."]}, "run_times": ["r²SCAN+rVV10 relaxation, perturbation theory with a field and Allen–Feldman sums in our DFT code (99 atoms): 629 s on 16 vCPUs (AMD EPYC)."]}